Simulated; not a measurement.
{"formula": "Sb3O7F", "space_group": "Cmmm", "property": "surface energy and work function", "of": {"face": "(1 0 0)", "termination": "2 O, with Sb3O3F at 1.22 Å beneath it as cut"}, "method": {"name": "r²SCAN on a slab", "program": "dft", "known_error": "In our r²SCAN tests, work functions were 0.2 eV too low on average and up to 0.7 (37 faces of 16 crystals), and five elements' mean surface energies within 21% of measurement; compounds' are untested."}, "notes": ["The surface stress is rough: in our test on one face of a metal, it went from 0.8 to 1.9 N/m with the mesh and the thickness.", "The cut breaks 9.8 Sb–O (2.05 Å) bonds per nm², for the two new faces together.", "The slab is bare and stoichiometric. A learned potential (PET-OMat) chose its cut and starting positions, from which r²SCAN relaxed it. A reconstruction may have been missed, and no other thickness was tried.", "The values leave out spin–orbit coupling."], "caution": "Some of these results are doubtful; see the notes after them.", "values": {"surface_energy_J_per_m2": 0.74, "work_function_eV": null, "tensile_surface_stress_averaged_over_directions_N_per_m": 1.8, "outer_atoms_move_out_from_slab_middle_A": {"O": 0.04}}, "structure": {"cell": {"a": 6.398, "b": 10.831, "c": 3.777}, "sites": [["Sb", "2a", 0, 0, 0], ["Sb", "4i", 0, 0.3041, 0], ["O", "2d", 0, 0, 0.5], ["O", "4j", 0, 0.3184, 0.5], ["O", "8p", 0.1907, 0.1465, 0], ["F", "2b", 0.5, 0, 0]], "relaxed_in": "r²SCAN", "starting_structure": "a calculated one from the Materials Project", "slab": {"atoms": 44, "thickness_A": 12.8, "surface_cell": {"a": 3.78, "b": 10.83, "gamma": 90.0}}}, "ground_state": {"method": "r²SCAN", "program": "dft", "energy_above_hull_meV_per_atom": 39, "magnetic_order": "none"}, "notes_on_the_results": {"notes": ["The crystal has next to no gap, but the slab has one of 0.20 eV, and its Fermi level is taken at the middle of that. So its levels are unreliable, and aren't given as values.", "The remaining notes are on the crystal's structure and ground state.", "In r²SCAN, a gap as narrow as this crystal's is often half the real one, or less."]}, "run_times": {"this_property": ["The learned potential PET-OMat, first guess at the structure, which DFT may not use (11 atoms): 7 s on 4 vCPUs (Intel Xeon).", "The learned potential PET-OMat, screening and relaxations of candidate slabs, 3 runs (at most 112 atoms): from 2.5 min (1 face) to 12 min (13 faces) on 16 vCPUs, summing to 17 min.", "r²SCAN relaxation in a fixed cell, 3 runs (cell with vacuum): from 17 s (22 atoms, 60 k-points, 6 steps) to 51 s (44 atoms, 40 k-points, 8 steps) on 16 vCPUs (AMD EPYC), summing to 1.8 min.", "r²SCAN single point, 6 runs: from 19 s (11 atoms, 1,575 k-points) to 51 s (44 atoms, 72 k-points, cell with vacuum) on 16 vCPUs, summing to 3.9 min.", "r²SCAN single point with band energies, 2 runs (44 atoms, cell with vacuum): 64 s (75 k-points, bands at 21 k-points) and 76 s (72 k-points, bands at 16 k-points) on 16 vCPUs (AMD EPYC).", "Together these used 6.7 vCPU-hours.", "These runs were for 3 cuts of its faces together."]}}